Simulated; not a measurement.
{"formula": "Zn2(O2)(SeO4)2", "space_group": "P2_1/c", "property": "orbital make-up of the electronic states", "method": {"name": "r²SCAN, with Löwdin's projections of the states", "program": "our DFT code", "known_error": "In our tests on 61 crystals, our DFT code and VASP agreed within 0.05 eV on a centre and 1 point on a share nine times in ten, but another choice of orbitals often changes a share by 10 to 60% of itself, and typically moves a centre by 0.1 eV, or by 0.3 for an early metal's d and 0.7 for a metal's p."}, "notes": ["Our DFT code projects the states on free atoms' orbitals, made orthogonal by Löwdin's method, and our own script averages over energy, so counts and shares are approximate.", "A shell's centre is the mean energy of the middle 80% of its filled states, over all its element's atoms, and its marks are the means around their 10% and 90% points. Its count includes its share of the bonds, so a formally empty shell has one too.", "What a shell has below the lowest energy that is counted, as in the 2s bands of N, O and F, is left out, so its count can be short.", "In our tests against measurement (in arXiv:1505.05245 and arXiv:2007.11150), r²SCAN put the d states of Zn and Cd 1.6 to 3.2 eV too high.", "Energies are from the valence-band top, and states are counted down to −12 eV, or −17 for Zn 3d. A shell may have gaps between its marks, so its centre is a mean and needn't be a level. Weight in a distant band can pull a mark far out, and the centre too.", "The shares of the highest filled and the lowest empty state are means over any states that are degenerate with them. Those within 0.3 eV can differ, since a flatter band nearby can outweigh that state.", "The rest of the states lies in shells that aren't named, such as most elements' outer s, or in no orbital, as between the atoms. Most metals' empty p shells aren't projected on, so their neighbours' counts and shares take in part of that weight.", "These states are calculated without spin–orbit coupling, which would split Se 4p.", "The remaining notes are on the crystal's structure and ground state.", "Where the moments lie on non-metals, the gap in r²SCAN can be far narrower than a hybrid functional's.", "r²SCAN can choose the wrong magnetic order, or give one to a crystal that really has none."], "caution": "The crystal's structure or ground state is in some doubt; see the notes after the results.", "structure": {"cell": {"a": 5.469, "b": 8.706, "c": 10.029, "beta": 121.5}, "sites": [["Zn", "4e", 0.1134, 0.2368, 0.0828], ["Se", "4e", 0.2455, 0.5993, 0.2621], ["O", "4e", 0.0111, 0.5931, 0.3177], ["O", "4e", 0.1716, 0.7407, 0.1372], ["O", "4e", 0.2397, 0.0651, 0.6828], ["O", "4e", 0.4317, 0.1311, 0.0861], ["O", "4e", 0.4766, 0.5676, -0.0004]], "relaxed_in": "r²SCAN", "starting_structure": "a calculated one from the Alexandria database"}, "values": {"filled_shells": {"Zn 3d": {"electrons_per_atom": 9.9, "centre_eV": -4.11, "lower_mark_eV": -5.7, "upper_mark_eV": -2.1}, "Se 4p": {"electrons_per_atom": 1.4, "centre_eV": -5.76, "lower_mark_eV": -6.8, "upper_mark_eV": -2.7}, "O 2p": {"electrons_per_atom": 4.7, "centre_eV": -2.93, "lower_mark_eV": -7.0, "upper_mark_eV": -0.6}}, "shares_within_0.3_eV_of_the_valence_band_top_percent": {"O 2p": 99}, "shares_within_0.3_eV_of_the_conduction_band_bottom_percent": {"O 2p": 98, "the rest": 2}, "shares_of_the_highest_filled_state_percent": {"O 2p": 99}, "shares_of_the_lowest_empty_state_percent": {"O 2p": 96, "Se 4p": 1, "the rest": 3}, "other_spins_edge_below_the_valence_band_top_eV": 0.41, "other_spins_edge_above_the_conduction_band_bottom_eV": 0.32, "top_and_bottom_have_opposite_spins": true}, "ground_state": {"method": "r²SCAN", "program": "our DFT code", "energy_above_hull_meV_per_atom": 46, "magnetic_order": "ferromagnetic", "kind_of_order_is_decided_in_this_method": false}, "notes_on_the_results": {"notes": ["The remaining notes are on the crystal's structure and ground state.", "The magnetic order is undecided, since the lowest states are too close to rank with confidence."]}, "run_times": {"this_property": ["Our DFT code, r²SCAN single point with density of states (28 atoms, 45 k-points, 490-point k-mesh for the density of states, spin-polarised): 86 s on 16 vCPUs (AMD EPYC)."]}}